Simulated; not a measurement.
{"reaction": "ZnCl(NMe2) → Zn(NMe2) + Cl", "what": "Loss of Cl from chloro(dimethylamido)zinc as a radical, in the gas", "ligands": {"NMe2": "dimethylamido"}, "about": "Each species is calculated as one uncharged molecule in vacuum, in its lowest form found, whatever its form in a real solid, liquid or vapour. Molecules are chosen to fill series, and some have never been made.", "series": ["Loss of X from Zn(NMe2)X as a radical, in the gas", "Loss of Cl from ZnClZ as a radical, in the gas"], "method": {"program": "The DFT code, in Gaussian basis sets, with all electrons and scalar relativity (X2C).", "structures": "Shapes, conformers and spins were searched with the learned potential OrbMol-v2. The lowest few of each spin were then relaxed in PBE0-D3(BJ), which also gave the harmonic vibrations. That used x2c-TZVPPall on C and H, and the energies' basis on other atoms.", "energies": "Single points on those structures, each with a search for lower electronic states, in x2c-TZVPPall (quadruple zeta from K on) with added diffuse functions, and with no counterpoise correction. Open shells are unrestricted, and so is a singlet where that lowers it. Each species has the spin that is lowest in ωB97M-V, which is the main method. ωB97M(2) is a double hybrid.", "CCSD(T)": "On restricted Hartree–Fock orbitals, in x2c-TZVPPall, plus MP2's change on going to x2c-QZVPPall with added diffuse functions. Hf to Hg instead have cc-pwCVTZ-PP and cc-pwCVQZ-PP, with core potentials. The valence is correlated, with any shells just under it, and the rest is frozen. It isn't extrapolated to a complete basis.", "thermal_terms": "An ideal gas at 1 bar, of rigid rotors with PBE0-D3(BJ)'s unscaled harmonic vibrations. The entropy of modes under about 100 cm⁻¹ is damped by Grimme's formula. Only one conformer counts, so entropies and free energies of floppy molecules are rough. All the methods share these terms, and the spin–orbit shift.", "charges_and_bond_orders": "Intrinsic charges and spin populations come from the DFT code's own form of intrinsic atomic orbitals, and bond orders are Wiberg–Mayer indices in similar orbitals.", "spin_orbit_coupling": "Only degenerate radicals' first-order lowering is counted, from their PBE0 orbitals, or for a free atom from the DFT code's built-in PBE atom."}, "check_against_measurements": "On 36 measured main-group bond enthalpies (nearly all to H, halogens or alkyls, and none of them to Ga or In), ωB97M-V is off by a mean of 10 kJ/mol (3.1%), and passes the marks that were set beforehand. Its changes between like molecules are 18% off, and 40 of the 40 clear ones have the right sign. The other methods' mean errors are PBE0-D3(BJ) 4.7% on 39, r²SCAN-D4 5.4% on 39, ωB97M(2) 3.3%, CCSD(T) 3.3% on 38. Cases that the two ωB97M functionals were probably fitted to don't count for those.", "check_of_the_search": "Of 139 random reactions that were searched again, with 2.5 times the effort and other random starts, 0 of 263 species and 2 of 32 saddles came out over 4 kJ/mol lower. The largest fall in a barrier was 41 kJ/mol (13%). The reaction enthalpies moved by a mean of 0.1 kJ/mol (0.04%). That leaves out 1 whose repeat hadn't ended.", "products_less_reactants": {"enthalpy_at_298_K_kJ_per_mol": {"ωB97M-V": 449.3, "PBE0-D3(BJ)": 438.4, "r²SCAN-D4": 437.8, "ωB97M(2)": 446.9, "CCSD(T)": 448.9}, "agreement": "The 5 values agree on its sign. They span 11 kJ/mol, or 3% of ωB97M-V's.", "its_parts_kJ_per_mol": {"ωB97M-V electronic energy": 457.2, "spin–orbit shift": -3.7, "PBE0-D3(BJ) zero-point energy": -5.6, "heating to 298 K": 1.3}, "PBE0-D3(BJ)_entropy_at_298_K_J_per_mol_K": 132, "ωB97M-V_Gibbs_energy_at_1_bar_kJ_per_mol": {"298 K": 410, "500 K": 381, "700 K": 351}, "D3(BJ)_dispersion's_part_of_PBE0's_value_kJ_per_mol": 3.8}, "the_broken_bond_in_PBE0-D3(BJ)": {"ligand": "Cl", "distances_Å": {"Zn–Cl": 2.073}, "bond_order": 0.49, "relaxed_force_constant_N_per_m": 261, "ligand's_intrinsic_charge_e": -0.68, "ligand's_Bader_charge_e": -0.58, "electronic_energy_to_part_the_unrelaxed_fragments_kJ_per_mol": 452, "their_relaxation_afterwards_kJ_per_mol": {"the rest": -7, "the ligand": 0}}, "ceilings_on_the_rate": {"method": "A rough ceiling, as no path was searched: the equilibrium constant, times the rate at which the two products would rejoin if every collision of hard spheres 5 Å across did so, and at most kT/h. A barrier to rejoining, a change of spin or the need to line up makes the real rate lower, perhaps by powers of ten. It's the forward rate alone, in the high-pressure limit, so a small molecule at a reactor's pressure can be far slower, and a surface far faster. The rates aren't checked against measurements, and an error of 10 kJ/mol changes one 8-fold at 300 °C. The methods share their entropies, whose error can be tenfold too, and isn't in the spread.", "200 °C": {"log10_of_the_rate_per_s": {"ωB97M-V": -32.6, "PBE0-D3(BJ)": -31.4, "r²SCAN-D4": -31.3, "ωB97M(2)": -32.4, "CCSD(T)": -32.6}, "spread_across_methods_in_powers_of_ten": 1.3, "in_ωB97M-V": {"set_by": "the products' parting", "ΔH_kJ_per_mol": 449, "log10_of_the_prefactor_of_exp(−ΔH/RT)_per_s": 17.0}}, "300 °C": {"log10_of_the_rate_per_s": {"ωB97M-V": -23.9, "PBE0-D3(BJ)": -22.9, "r²SCAN-D4": -22.9, "ωB97M(2)": -23.7, "CCSD(T)": -23.9}, "spread_across_methods_in_powers_of_ten": 1.0, "in_ωB97M-V": {"set_by": "the products' parting", "ΔH_kJ_per_mol": 449, "log10_of_the_prefactor_of_exp(−ΔH/RT)_per_s": 17.1}}, "400 °C": {"log10_of_the_rate_per_s": {"ωB97M-V": -17.8, "PBE0-D3(BJ)": -16.9, "r²SCAN-D4": -16.9, "ωB97M(2)": -17.6, "CCSD(T)": -17.8}, "spread_across_methods_in_powers_of_ten": 0.9, "in_ωB97M-V": {"set_by": "the products' parting", "ΔH_kJ_per_mol": 449, "log10_of_the_prefactor_of_exp(−ΔH/RT)_per_s": 17.1}}}, "species": [{"species": "ZnCl(NMe2)", "name": "chloro(dimethylamido)zinc", "formula": "C2H6ClNZn", "spin": "singlet", "starts_relaxed": {"by the learned potential": 24, "by DFT, until clearly higher": 1}, "in_PBE0-D3(BJ)": {"bonds_to_the_centre": [{"ligand": "Cl", "count": 1, "distances_Å": {"Zn–Cl": 2.073}, "bond_order": 0.49, "relaxed_force_constant_N_per_m": 261, "ligand's_intrinsic_charge_e": -0.68}, {"ligand": "NMe2", "count": 1, "distances_Å": {"Zn–N": 1.789}, "bond_order": 0.54, "relaxed_force_constant_N_per_m": 330, "ligand's_intrinsic_charge_e": -0.65}], "angles_degrees": {"Cl–Zn–N": [178]}, "centre's_charge_e": {"intrinsic": 1.34, "Bader": 1.08}, "dipole_moment_D": 2.12, "highest_filled_level_eV": -6.11, "orbital_gap_eV": 5.18, "zero_point_energy_kJ_per_mol": 216.4, "entropy_at_298_K_J_per_mol_K": 359, "strongest_harmonic_infrared_bands_[cm⁻¹,km/mol]": [[1019, 96], [1240, 66], [2963, 236], [2992, 114], [3099, 48]], "atoms_Å": "Zn 0.000 0.000 0.000; Cl -1.458 1.473 -0.031; C 2.401 -1.236 0.896; N 1.230 -1.297 0.061; C 1.257 -2.403 -0.860; H 2.511 -2.154 1.492; H 3.324 -1.120 0.308; H 2.350 -0.399 1.595; H 1.326 -3.362 -0.327; H 0.353 -2.436 -1.472; H 2.117 -2.351 -1.546"}}, {"species": "Zn(NMe2)", "name": "(dimethylamido)zinc", "formula": "C2H6NZn", "spin": "doublet", "⟨S²⟩_in_ωB97M-V": 0.757, "starts_relaxed": {"by the learned potential": 16, "by DFT, until clearly higher": 1}, "in_PBE0-D3(BJ)": {"bonds_to_the_centre": [{"ligand": "NMe2", "count": 1, "distances_Å": {"Zn–N": 1.901}, "bond_order": 0.55, "relaxed_force_constant_N_per_m": 124, "ligand's_intrinsic_charge_e": -0.63}], "centre's_charge_e": {"intrinsic": 0.63, "Bader": 0.44}, "centre's_intrinsic_spin_population": 0.62, "dipole_moment_D": 0.4, "highest_filled_level_eV": -5.56, "orbital_gap_eV": 2.89, "zero_point_energy_kJ_per_mol": 210.8, "entropy_at_298_K_J_per_mol_K": 327, "strongest_harmonic_infrared_bands_[cm⁻¹,km/mol]": [[1134, 40], [1213, 32], [2951, 270], [2992, 95], [3089, 51]], "atoms_Å": "Zn 0.000 0.000 0.000; C -0.629 2.073 -1.880; N -0.635 1.727 -0.480; C -1.836 2.188 0.172; H -1.502 1.699 -2.439; H -0.629 3.167 -1.989; H 0.272 1.698 -2.372; H -1.877 3.286 0.138; H -1.845 1.897 1.226; H -2.767 1.821 -0.289"}}, {"species": "Cl", "name": "chlorine atom", "formula": "Cl", "smiles": "[Cl]", "spin": "doublet", "⟨S²⟩_in_ωB97M-V": 0.752}], "run_times": ["search over shapes, conformers and spins, with the learned potential OrbMol-v2, 2 runs (10 to 11 atoms): 22 to 38 s each on 4 vCPUs (AMD EPYC).", "PBE0-D3(BJ) relaxations and vibrations, in the DFT code, 3 runs (1 to 11 atoms): 5 to 153 s each on 4 vCPUs (AMD EPYC, Intel Xeon).", "single points in four functionals, with PBE0's charges and bond orders, in the DFT code, 3 runs (1 to 11 atoms): 7 to 119 s each on 4 vCPUs (AMD EPYC, Intel Xeon).", "CCSD(T) in a triple-zeta basis, and MP2 in a quadruple-zeta one, in the DFT code (11 atoms): 59 s on 16 vCPUs (AMD EPYC).", "CCSD(T) in a triple-zeta basis, and MP2 in a quadruple-zeta one, in the DFT code (10 atoms): 330 s on 8 vCPUs (AMD EPYC).", "CCSD(T) in a triple-zeta basis, and MP2 in a quadruple-zeta one, in the DFT code (1 atoms): 4 s on 4 vCPUs (AMD EPYC).", "PBE0-D3(BJ) single points of the two unrelaxed fragments, in the DFT code (10 atoms): 11 s on 4 vCPUs (AMD EPYC)."]}